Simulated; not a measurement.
{"formula": "HfZn11Al", "space_group": "C2/m", "property": "plasma frequency and Fermi velocity", "method": {"name": "r²SCAN", "program": "The DFT code and BoltzTraP2 26.3.1", "known_error": "In our tests on 28 metals, its plasma frequencies missed the measured ones by 13% in the median and were mostly too high, most of all in the magnets Fe and FeSn, at 1.7 and 2.6 times the measured."}, "notes": ["BoltzTraP2 interpolated the bands from 318 irreducible k-points. The sums over the Fermi surface are at 300 K, without spin–orbit coupling. The plasma frequency is Drude's, unscreened. All electrons are taken to have one mean free path λ, which isn't calculated. Correlations that make electrons heavier are left out."], "values": {"plasma_frequency_eV": 4.8, "rms_fermi_velocity_1e5_m_per_s": 7.65, "resistivity_times_mean_free_path_1e-16_ohm_m2": 18.8, "lowest_plasma_frequency_eV": 4.45, "highest_plasma_frequency_eV": 5.27, "resistivity_times_mean_free_path_along_best_axis_1e-16_ohm_m2": 15.5, "resistivity_times_mean_free_path_along_worst_axis_1e-16_ohm_m2": 22.2}, "structure": {"cell": {"a": 5.173, "b": 12.143, "c": 6.57, "beta": 112.78}, "sites": [["Hf", "2a", 0, 0, 0], ["Zn", "2d", 0, 0.5, 0.5], ["Zn", "4e", 0.25, 0.25, 0], ["Zn", "8j", 0.1026, 0.3933, 0.2109], ["Zn", "8j", 0.1756, 0.1765, 0.3503], ["Al", "2c", 0, 0, 0.5]], "relaxed_in": "r²SCAN", "starting_structure": "a calculated one from the Alexandria database"}, "ground_state": {"method": "r²SCAN", "program": "dft", "energy_above_hull_meV_per_atom": 29, "magnetic_order": "none"}, "notes_on_the_results": {"notes": ["The plasma frequency is 5.27 eV at 4° from a, 4.63 along b and 4.45 at 4° from the normal to the ab plane, with a root mean square of 4.80. On their own k-mesh, these sums have 0.22 states per eV and atom at the Fermi level.", "The resistivity times λ is 15.5 × 10⁻¹⁶ Ω m² at 4° from a, 19.9 along b and 22.2 at 4° from the normal to the ab plane, with a harmonic mean of 18.8."]}, "run_times": {"this_property": ["r²SCAN single point with band energies, 3 runs (13 atoms, 240 k-points): from 13 s (bands at 124 k-points) to 28 s (bands at 320 k-points) on 16 vCPUs (AMD EPYC), summing to 58 s.", "BoltzTraP2, band interpolation and Boltzmann transport, 2 runs (13 atoms, 4 bands): 8 s (124 irreducible k-points) and 9 s (318 irreducible k-points) on 4 vCPUs (AMD EPYC).", "Together these used 17 vCPU-minutes."]}}